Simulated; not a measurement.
{"formula": "BaSr(SeO4)2", "space_group": "R-3", "property": "relaxed structure and formation energy", "method": {"name": "r²SCAN", "program": "dft", "known_error": "On oxides and halides in our tests, it missed measured formation enthalpies by 0.07 eV per atom and volumes by 1% on average. Its competing phases and elements may have used any of our builds. Put on one zero, their energies agreed within 0.13 meV per atom in nine of ten, but about one magnetic run in fifty ended in another state."}, "notes": ["A learned potential took the relaxation's first steps, and DFT finished it. No distortion of lower symmetry was looked for, except any that an order of spins or orbitals brings, so the crystal may be unstable against one.", "The hull is built from a list of measured and predicted phases of these elements, in the same method. Most of those were relaxed by a learned potential and then loosely by DFT, which in a few left the potential's cell as it was.", "A label such as O1 counts that element's sites, in the structure's order.", "The formation energy is relative to bcc Ba, fcc Sr (ferromagnetic in r²SCAN, unlike the real metal; the moments lower that metal by about 8 meV per Sr atom), trigonal Se and O₂ molecules.", "Our list of phases has no other structure of this formula, so none was compared.", "The gap in r²SCAN is typically 20 to 30% too narrow, by our tests."], "structure": {"cell": {"a": 5.334, "c": 23.062}, "sites": [["Ba", "3a", 0, 0, 0], ["Sr", "3b", 0, 0, 0.5], ["Se", "6c", 0, 0, 0.2548], ["O", "6c", 0, 0, 0.3262], ["O", "18f", 0.0219, 0.3967, 0.4346]], "relaxed_in": "r²SCAN", "before_relaxation": {"source": "a calculated one from the Alexandria database", "space_group": "R-3", "cell": {"a": 5.411, "c": 23.651}, "sites": [["Ba", "3a", 0, 0, 0], ["Sr", "3b", 0, 0, 0.5], ["Se", "6c", 0, 0, 0.2539], ["O", "6c", 0, 0, 0.3248], ["O", "18f", 0.0226, 0.3922, 0.4349]]}}, "values": {"formation_energy_eV_per_atom": -1.814, "energy_above_hull_meV_per_atom": 52, "cohesive_energy_eV_per_atom": 4.45, "band_gap_eV": 4.79, "gap_is_direct": true, "least_direct_gap_eV": 4.79, "density_g_per_cm3": 4.48, "volume_Å3_per_atom": 15.79, "magnetic_order": "none", "dimensions_of_bonding": 3, "is_polar": false, "nearest_neighbours_Å": {"Se–O": 1.65, "Sr–O": 2.55, "Ba–O": 2.92}, "neighbours": {"Ba": "12 O (6 at 2.92 and 6 at 3.08 Å) [BaO₁₂ cuboctahedron]", "Sr": "6 O at 2.55 Å [SrO₆ octahedron]", "Se": "4 O at 1.65 Å [SeO₄ tetrahedron]", "O1": "1 Se at 1.65 Å and 3 Ba at 3.08 Å", "O2": "1 Se at 1.65 Å, 1 Sr at 2.55 Å and 1 Ba at 2.92 Å"}, "lowest_mixture_of_other_formulas": [{"formula": "BaSeO4", "space_group": "Pnma", "share_of_atoms": 0.5, "formation_energy_eV_per_atom": -1.875, "structure_is_from": "the Materials Project"}, {"formula": "SrSeO4", "space_group": "P2_1/c", "share_of_atoms": 0.5, "formation_energy_eV_per_atom": -1.856, "structure_is_from": "the Materials Project"}], "energy_above_that_mixture_meV_per_atom": 52}, "notes_on_the_results": {"notes": ["Through its 12 O, Ba shares edges with 6 Ba and 6 Se, and corners with 6 Sr. Through its 6 O, Sr shares corners with 6 Ba and 6 Se. Through its 4 O, Se shares edges with 3 Ba, and corners with 3 Sr.", "No moments survive from a start with parallel spins.", "The band gap is direct, at Γ."]}, "run_times": {"relaxation_and_ground_state": ["The learned potential PET-MAD, first guess at the structure, which DFT may not use (12 atoms): 20 s on 4 vCPUs (AMD EPYC).", "r²SCAN single point, 2 runs (12 atoms): 13 s (49 k-points, spin-polarised) and 13 s (196 k-points) on 4 vCPUs (AMD EPYC).", "r²SCAN relaxation (12 atoms, 49 k-points, 5 steps): 14 s on 4 vCPUs (AMD EPYC).", "r²SCAN single point with band energies, 2 runs (12 atoms, 49 k-points): 8 s (bands at 3 k-points) and 20 s (bands at 68 k-points) on 4 vCPUs (AMD EPYC).", "Together these used 5.9 vCPU-minutes."]}}